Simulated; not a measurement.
{"formula": "Ba8Rh3Pt", "space_group": "R-3m", "property": "relaxed structure and formation energy", "method": {"name": "r²SCAN+rVV10", "program": "our DFT code", "known_error": "On layered crystals in our tests, it missed measured formation enthalpies by 0.08 eV per atom and volumes by 1.9% on average. Its competing phases and elements may have used any of our builds. Put on one zero, their energies agreed within 0.13 meV per atom in nine of ten, but about one magnetic run in fifty ended in another state."}, "notes": ["A learned potential took the relaxation's first steps, and DFT finished it. No distortion of lower symmetry was looked for, except any that an order of spins or orbitals brings, so the crystal may be unstable against one.", "The values with spin–orbit coupling rest on a further run, with no atom moved. All the others leave it out. In our tests on six compounds, our DFT code and VASP differed by 0.01 eV per atom on average in the coupling's effect on the formation energy.", "The hull is built from a list of measured and predicted phases of these elements, in the same method. Most of those were relaxed by a learned potential and then loosely by DFT, which in a few left the potential's cell as it was.", "In our tests the cohesive energies of 22 transition metals missed by 0.4 eV per atom on average, and a compound carries its elements' errors in proportion.", "The states at the Fermi level are averaged over about 0.1 eV.", "A label such as Ba1 counts that element's sites, in the structure's order.", "The formation energy is relative to bcc Ba, fcc Rh and fcc Pt.", "Our list of phases has no other structure of this formula, so none was compared."], "values": {"formation_energy_eV_per_atom": -0.286, "energy_above_hull_meV_per_atom": 24, "cohesive_energy_eV_per_atom": 3.74, "band_gap_eV": 0.0, "states_at_fermi_level_per_eV_per_atom": 0.7, "unenhanced_sommerfeld_coefficient_mJ_per_K2_per_mol_of_atoms": 1.64, "density_g_per_cm3": 5.35, "volume_Å3_per_atom": 41.44, "magnetic_order": "none", "formation_energy_with_spin_orbit_eV_per_atom": -0.27, "band_gap_with_spin_orbit_eV": 0.0, "states_at_fermi_level_with_spin_orbit_per_eV_per_atom": 0.7, "dimensions_of_bonding": 2, "is_polar": false, "nearest_neighbours_Å": {"Ba–Rh": 3.03, "Ba–Pt": 3.1}, "neighbours": {"Ba1": "3 Rh at 3.06 Å", "Ba2": "2 Rh at 3.03 Å and 1 Pt at 3.10 Å", "Rh": "6 Ba (4 at 3.03 and 2 at 3.06 Å) [octahedron, angles 84 to 96°]", "Pt": "6 Ba at 3.10 Å [octahedron, angles 84 to 96°]"}, "lowest_mixture_of_other_formulas": [{"formula": "Ba3Rh", "space_group": "C2/m", "share_of_atoms": 0.571, "formation_energy_eV_per_atom": -0.191, "structure_is_by_analogy": true}, {"formula": "Ba2Pt", "space_group": "R-3m", "share_of_atoms": 0.25, "formation_energy_eV_per_atom": -0.668, "structure_is_from": "Alexandria"}, {"formula": "Ba2Rh3", "space_group": "Cmce", "share_of_atoms": 0.179, "formation_energy_eV_per_atom": -0.186, "structure_is_from": "OQMD"}], "energy_above_that_mixture_meV_per_atom": 24}, "structure": {"cell": {"a": 9.041, "c": 21.072}, "sites": [["Ba", "6c", 0, 0, 0.2427], ["Ba", "18h", 0.1635, 0.8365, 0.0913], ["Rh", "9d", 0.5, 0, 0.5], ["Pt", "3b", 0, 0, 0.5]], "relaxed_in": "r²SCAN+rVV10", "before_relaxation": {"source": "a calculated one from the Alexandria database", "space_group": "R-3m", "cell": {"a": 9.194, "c": 21.647}, "sites": [["Ba", "6c", 0, 0, 0.2427], ["Ba", "18h", 0.1638, 0.8362, 0.0912], ["Rh", "9d", 0.5, 0, 0.5], ["Pt", "3b", 0, 0, 0.5]]}}, "notes_on_the_results": {"notes": ["The strongest bonds, judged by their lengths, form layers, and the shortest contact between those is Ba–Ba at 4.62 Å.", "The relaxed crystal is itself among the listed phases, one from Alexandria.", "No lower state came from starting with parallel spins. The first, coarse run had moments, which died in the relaxation."]}, "run_times": {"relaxation_and_ground_state": ["The learned potential PET-MAD, first guess at the structure, which DFT may not use (12 atoms): 22 s on 4 vCPUs (Intel Xeon).", "Our DFT code, r²SCAN+rVV10 single point, 2 runs (12 atoms): 12 s (4×4×4 k-mesh, light settings) and 22 s (3×3×3 k-mesh, spin-polarised) on 4 vCPUs (AMD EPYC).", "Our DFT code, r²SCAN+rVV10 single point, 2 runs (12 atoms, 4×4×4 k-mesh, spin-polarised, light settings): 8 to 11 s each on 16 vCPUs (AMD EPYC).", "Our DFT code, r²SCAN+rVV10 relaxation, 2 runs (12 atoms): 13 s (6×6×6 k-mesh, 3 steps) and 38 s (80 k-points, spin-polarised, 6 steps) on 16 vCPUs (AMD EPYC).", "Our DFT code, r²SCAN+rVV10 single point with band energies (12 atoms, 98 k-points, bands at 65 k-points): 17 s on 16 vCPUs (AMD EPYC).", "Our DFT code, r²SCAN+rVV10 single point with density of states (12 atoms, 50 k-points, 400-point k-mesh for the density of states): 11 s on 16 vCPUs (AMD EPYC).", "Our DFT code, r²SCAN+rVV10+SOC single point with density of states (12 atoms, 50 k-points, 400-point k-mesh for the density of states): 39 s on 16 vCPUs (AMD EPYC).", "Together these used 40 vCPU-minutes."]}}